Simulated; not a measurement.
{"formula": "Zr5SiSb3", "space_group": "P6_3/mcm", "property": "relaxed structure and formation energy", "method": {"name": "r²SCAN", "program": "dft", "known_error": "On compounds other than oxides and halides in our tests, it missed measured formation enthalpies by 0.06 eV per atom and volumes by 1.6% on average. Its competing phases and elements may have used one too. Put on one zero, their energies agreed within 0.13 meV per atom in nine of ten, but about one magnetic run in fifty ended in another state."}, "notes": ["A learned potential took the relaxation's first steps, and DFT finished it. No distortion of lower symmetry was looked for, except any that an order of spins or orbitals brings, so the crystal may be unstable against one.", "The values with spin–orbit coupling rest on a further run, with no atom moved. All the others leave it out.", "The hull is built from a list of measured and predicted phases of these elements, in the same method. Most of those were relaxed by a learned potential and then loosely by DFT, which in a few left the potential's cell as it was.", "In our tests the cohesive energies of 22 transition metals missed by 0.4 eV per atom on average, and a compound carries its elements' errors in proportion.", "The states at the Fermi level are averaged over about 0.1 eV.", "A label such as Zr1 counts that element's sites, in the structure's order.", "The formation energy is relative to ω-Zr (lower in r²SCAN than its usual form), diamond Si and rhombohedral Sb.", "Our list of phases has no other structure of this formula, so none was compared."], "structure": {"cell": {"a": 8.642, "c": 5.837}, "sites": [["Zr", "4d", "1/3", "2/3", 0], ["Zr", "6g", 0.26, 0, 0.25], ["Si", "2b", 0, 0, 0], ["Sb", "6g", 0.6047, 0, 0.25]], "relaxed_in": "r²SCAN", "before_relaxation": {"source": "a calculated one from the Materials Project", "space_group": "P6_3/mcm", "cell": {"a": 8.637, "c": 5.848}, "sites": [["Zr", "4d", "1/3", "2/3", 0], ["Zr", "6g", 0.2597, 0, 0.25], ["Si", "2b", 0, 0, 0], ["Sb", "6g", 0.605, 0, 0.25]]}}, "values": {"formation_energy_eV_per_atom": -0.895, "energy_above_hull_meV_per_atom": 0, "cohesive_energy_eV_per_atom": 5.42, "band_gap_eV": 0.0, "states_at_fermi_level_per_eV_per_atom": 0.42, "unenhanced_sommerfeld_coefficient_mJ_per_K2_per_mol_of_atoms": 0.99, "density_g_per_cm3": 7.47, "volume_Å3_per_atom": 20.97, "magnetic_order": "none", "formation_energy_with_spin_orbit_eV_per_atom": -0.895, "band_gap_with_spin_orbit_eV": 0.0, "states_at_fermi_level_with_spin_orbit_per_eV_per_atom": 0.43, "dimensions_of_bonding": 3, "is_polar": false, "nearest_neighbours_Å": {"Zr–Si": 2.68, "Zr–Zr": 2.92, "Zr–Sb": 2.98}, "neighbours": {"Zr1": "8 Zr (2 at 2.92 and 6 at 3.56 Å) and 6 Sb at 3.03 Å", "Zr2": "2 Si at 2.68 Å (66° apart), 5 Sb (1 at 2.98, 2 at 3.01 and 2 at 3.14 Å) and 8 Zr (4 at 3.56 and 4 at 3.68 Å)", "Si": "6 Zr at 2.68 Å and 2 Si at 2.92 Å", "Sb": "9 Zr at 2.98 to 3.14 Å and 2 Sb at 3.43 Å"}, "shortest_distances_of_other_pairs_Å": {"Si–Sb": 3.71}, "lowest_mixture_of_other_formulas": [{"formula": "Zr5Si2Sb2", "space_group": "Cmce", "share_of_atoms": 0.5, "formation_energy_eV_per_atom": -0.928, "structure_is_from": "Alexandria"}, {"formula": "Zr10Sb7", "space_group": "P-31m", "share_of_atoms": 0.315, "formation_energy_eV_per_atom": -0.831, "structure_is_from": "our own calculations"}, {"formula": "ZrSb", "space_group": "Cmcm", "share_of_atoms": 0.185, "formation_energy_eV_per_atom": -0.814, "structure_is_from": "the Materials Project"}], "energy_above_that_mixture_meV_per_atom": -19}, "notes_on_the_results": {"notes": ["The relaxed crystal is itself among the listed phases, one from the Materials Project, and the Materials Project or the COD lists a sample in its space group.", "No lower state came from starting with parallel or opposed spins."]}, "run_times": {"relaxation_and_ground_state": ["r²SCAN single point, 6 runs (18 atoms): from 14 s (96 k-points, light settings) to 37 s (96 k-points, spin-polarised, light settings) on 4 vCPUs (AMD EPYC), summing to 2.5 min.", "r²SCAN single point, 5 runs: from 13 s (18 atoms, 324 k-points) to 40 s (36 atoms, 48 k-points, spin-polarised, light settings) on 16 vCPUs (AMD EPYC), summing to 1.7 min.", "r²SCAN relaxation (18 atoms, 175 k-points, 5 steps): 13 s on 16 vCPUs (AMD EPYC).", "r²SCAN single point with band energies (18 atoms, 175 k-points, bands at 78 k-points): 18 s on 16 vCPUs (AMD EPYC).", "r²SCAN single point with density of states (18 atoms, 80 k-points, 640-point k-mesh for the density of states): 13 s on 16 vCPUs (AMD EPYC).", "r²SCAN+SOC single point with density of states (18 atoms, 80 k-points, 640-point k-mesh for the density of states): 38 s on 16 vCPUs (AMD EPYC).", "Together these used 59 vCPU-minutes."]}}